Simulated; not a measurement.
{"material": "amorphous SiO₂/largely crystalline HfO₂ with an oxide layer of 75% Ti and 25% Tb", "family": "dipole layers between amorphous silica and largely crystalline hafnia", "design": {"dopant": "Tb", "codopant": "Ti", "share": 75}, "added_cations_1e14_per_cm2": {"Tb": 1.81, "Ti": 5.44}, "method": "Learned potentials made this structure. NEP89 quenched the two films, and PET-MAD relaxed them, and then, with every mass set to 25 u, melted the middle of the stack at 5000 K, held it at 3200 K for 4.5 ps, cooled it to 1400 K in 9 ps and then to 100 K, and relaxed it. r²SCAN in our DFT code at 500 eV (PAW, Γ point, dipole correction) then relaxed it for up to 12 steps, towards 0.12 eV/Å. Atoms tagged 0 stayed where the potentials put them, and those tagged 2 moved as one body. The undoped stacks' and crystalline oxides' values were calculated beforehand in our DFT code, with the same PAW files. A threshold shift is the vacuum step of a blank, which is the same stack with a layer of HfO₂, less this stack's. The learned potential is poor for open 4f shells, so it melted Y in place of Tb, and only the DFT relaxation tells the two apart. There Tb is trivalent, with its 4f electrons held in the core, so their levels are left out of the gap.", "check_against_measurements": "This method missed its check: for six elements, differences between mean shifts were 0.32 V off, where 0.25 was allowed and predicting no change gives 0.44. That supports a large change's direction, and not its size. The other quantities are unchecked. No measured shift was compared for Tb. Measured with Ti alone, in other stacks: about +0.25 V for 1 nm of its oxide (Maeng et al., Applied Physics Letters 96, 082905, 2010).", "limits": "There is no silicon channel, gate metal or fixed charge, and the layer was put at the interface by hand. The potentials have no explicit long-range electrostatics. PET-MAD's energies favour large dipoles more than r²SCAN's do, so it probably exaggerates differences between layers. The slab's free faces can set its gap. The melt's height is fixed by an assumed volume for each oxide, which the added thickness mostly repeats.", "note": "This is one small glass. Its step scatters from glass to glass by 0.6 to 1.2 V, depending on the layer, so only the mean of many is a prediction. A state's shares are as our DFT code divides it among the atoms, and another division would give other shares.", "caution": "Some of these results are doubtful; see the notes after them.", "zero_of_the_shifts": "The blank only adds HfO₂ to HfO₂, which should shift nothing, yet its vacuum step lies 0.26 ± 0.05 V from that of the stack with no layer, for an unknown cause. So the zero of these shifts is unsure by about that much, and those from the blank were mostly more negative than the measured ones. This layer's mean shift is negative from the blank and positive from the stack with no layer, so the calculation doesn't show which way it moves a threshold.", "threshold_shift_of_all_cells_V": {"mean": -0.127, "standard_error": 0.06, "cells": 128, "mean_from_the_stack_with_no_layer": 0.138}, "r2SCAN": {"vacuum_step_hafnia_less_silica_eV": -1.442, "slab_gap_eV": 3.241, "highest_filled_state_shares": {"O": 0.95, "Si": 0.0, "Hf": 0.05, "Ti": 0.0, "Tb": 0.0}, "lowest_empty_state_shares": {"O": 0.21, "Si": 0.0, "Hf": 0.02, "Ti": 0.77, "Tb": 0.0}, "threshold_shift_V": 0.444, "largest_force_left_eV_per_angstrom": 0.116, "dopants": {"Tb": {"effective_coordination_number": 5.15, "oxygen_bond_angstrom": 2.276, "share_of_its_oxygens_on_Si": 0.33, "share_of_its_oxygens_on_Hf": 0.75}, "Ti": {"effective_coordination_number": 4.31, "oxygen_bond_angstrom": 1.87, "share_of_its_oxygens_on_Si": 0.28, "share_of_its_oxygens_on_Hf": 0.68}}, "Si_O_Si_bridges": 42, "oxygens_on_one_Si": 12, "O_O_bonds": 0}, "structure_from_the_learned_potentials": {"cell_angstrom": [10.5, 10.5, 29.0], "elements": "O O Si Si Si Si O Si O O O Si O O O O O O O O Si Si Si Si O O O O O O O Si O O O O O O Si O Si O O O Si Si Si Si O O Si Si Si O O O Si O O O O O O Si Si Si O O O O O O Hf O O O Hf O Hf O O Hf Hf O Hf O O O O Hf O Hf Hf O O O O O O O O O O O O O O O O Hf O O Hf Hf O Hf O O O O Hf Hf Hf O Hf Hf Hf Hf O O O O O O Hf O O O O Hf Hf O O Hf Ti O O O Ti O O O Ti Ti O Ti Ti Tb O Tb O O O O O O O", "tags": "01000011111001110101001001000010001001101101101111101111101100010011000011211122222122212221112211222121211111121222211212121221121122211211212111111111111111111111111", "positions_angstrom": [[1.488, 1.186, 6.897], [3.81, 1.447, 9.991], [5.208, 3.607, 6.242], [2.001, 6.512, 8.462], [0.108, 1.765, 7.592], [2.524, 10.424, 6.671], [8.738, 2.607, 10.839], [7.43, 10.495, 15.293], [0.695, 10.29, 13.477], [2.772, 10.085, 15.22], [5.374, 0.624, 11.976], [10.142, 4.735, 7.892], [2.964, 9.984, 8.19], [9.088, 7.799, 10.016], [4.662, 9.488, 10.103], [6.206, 3.347, 16.969], [0.076, 7.246, 5.098], [8.428, 5.39, 11.292], [6.92, 10.474, 6.11], [4.416, 3.159, 11.986], [5.449, 0.636, 6.444], [6.545, 5.991, 6.383], [1.342, 1.198, 13.026], [3.738, 6.014, 6.106], [5.057, 3.62, 7.858], [6.739, 3.894, 9.855], [7.717, 6.801, 5.627], [5.443, 2.107, 5.765], [2.614, 6.814, 5.274], [1.752, 9.341, 5.74], [2.309, 7.09, 9.916], [5.653, 4.68, 8.921], [9.348, 0.839, 7.083], [1.266, 7.563, 7.466], [7.183, 9.556, 10.782], [9.539, 5.99, 7.071], [3.376, 6.123, 7.691], [2.261, 7.882, 12.443], [8.261, 4.072, 10.329], [9.103, 8.836, 6.213], [5.7, 9.636, 11.354], [0.241, 1.84, 9.196], [10.342, 3.314, 7.111], [9.475, 10.481, 10.355], [4.339, 4.79, 11.666], [9.23, 7.217, 6.027], [4.096, 1.578, 11.601], [7.473, 2.304, 16.85], [1.602, 2.265, 14.24], [0.557, 4.926, 14.868], [9.942, 1.526, 10.579], [4.172, 0.146, 9.069], [1.95, 6.676, 11.449], [7.434, 7.517, 14.727], [9.128, 4.455, 9.06], [0.366, 6.298, 11.429], [9.328, 6.764, 11.273], [7.96, 9.428, 8.307], [0.419, 1.776, 11.825], [7.843, 10.076, 13.765], [6.523, 4.466, 5.815], [3.907, 4.44, 5.678], [3.986, 0.092, 5.924], [8.453, 9.31, 9.854], [1.427, 7.761, 5.85], [8.323, 10.082, 6.881], [5.413, 5.406, 12.779], [2.84, 5.368, 11.892], [5.176, 6.732, 5.916], [1.083, 5.178, 8.502], [6.45, 5.825, 8.034], [5.37, 0.556, 8.063], [7.323, 1.62, 19.851], [4.384, 7.62, 17.666], [7.466, 4.272, 22.08], [2.16, 5.285, 16.767], [3.851, 6.355, 16.194], [8.837, 3.122, 16.959], [7.467, 8.053, 23.459], [0.471, 6.806, 21.877], [3.966, 4.278, 22.089], [5.717, 5.389, 22.363], [3.964, 8.056, 23.465], [10.468, 7.944, 14.743], [5.717, 0.145, 22.371], [0.466, 4.277, 22.089], [9.216, 1.507, 23.852], [5.753, 0.282, 20.173], [2.215, 1.512, 23.859], [3.966, 2.808, 23.483], [5.716, 1.509, 23.849], [9.102, 4.538, 18.345], [7.505, 7.148, 19.764], [0.114, 3.295, 19.043], [2.216, 9.204, 23.896], [2.216, 3.957, 23.902], [0.07, 0.236, 18.157], [2.466, 2.599, 19.51], [9.213, 3.952, 23.901], [0.469, 9.531, 22.079], [3.959, 1.559, 21.896], [5.333, 2.759, 19.631], [2.215, 6.762, 23.842], [8.969, 5.9, 16.49], [7.465, 1.554, 21.894], [0.153, 8.084, 17.577], [2.111, 2.807, 16.806], [7.545, 8.159, 17.754], [4.149, 5.075, 18.272], [0.512, 6.471, 16.201], [6.09, 9.882, 15.893], [3.954, 6.807, 21.879], [0.472, 7.188, 19.709], [0.468, 8.054, 23.464], [5.718, 9.2, 23.891], [2.216, 0.15, 22.377], [7.466, 9.527, 22.073], [2.288, 7.928, 19.617], [9.147, 5.757, 20.177], [3.964, 9.532, 22.079], [3.212, 1.184, 16.148], [0.466, 2.807, 23.484], [3.889, 1.262, 19.789], [9.217, 6.757, 23.831], [0.551, 1.409, 19.7], [9.216, 5.388, 22.363], [2.216, 5.394, 22.368], [3.999, 6.877, 19.626], [5.902, 5.8, 15.724], [5.719, 3.954, 23.902], [7.202, 5.703, 18.236], [4.036, 0.567, 17.893], [5.714, 6.76, 23.83], [0.468, 1.559, 21.896], [7.466, 2.805, 23.48], [2.236, 5.462, 20.18], [9.145, 0.792, 20.26], [9.215, 9.198, 23.889], [2.202, 7.447, 15.694], [1.827, 8.748, 14.17], [9.218, 0.144, 22.372], [3.594, 4.635, 14.846], [7.464, 6.801, 21.875], [1.963, 4.26, 18.554], [5.808, 4.288, 18.804], [7.337, 1.023, 17.899], [5.708, 8.061, 19.824], [8.877, 7.693, 12.514], [7.379, 6.697, 16.532], [9.235, 8.378, 19.67], [2.833, 0.981, 12.388], [4.496, 1.974, 15.028], [9.464, 9.358, 17.811], [1.932, 3.862, 15.208], [7.398, 1.652, 15.346], [5.763, 7.128, 13.666], [8.842, 8.567, 14.065], [5.623, 9.471, 17.939], [2.173, 0.253, 20.291], [5.53, 3.7, 14.708], [0.36, 5.701, 18.261], [7.686, 3.494, 19.377], [4.353, 7.536, 14.535], [8.768, 9.797, 16.048], [5.736, 5.519, 20.256], [4.638, 5.158, 10.099], [5.61, 8.378, 12.376]]}, "structure_after_r2SCAN": {"cell_angstrom": [10.5, 10.5, 29.0], "elements": "O O Si Si Si Si O Si O O O Si O O O O O O O O Si Si Si Si O O O O O O O Si O O O O O O Si O Si O O O Si Si Si Si O O Si Si Si O O O Si O O O O O O Si Si Si O O O O O O Hf O O O Hf O Hf O O Hf Hf O Hf O O O O Hf O Hf Hf O O O O O O O O O O O O O O O O Hf O O Hf Hf O Hf O O O O Hf Hf Hf O Hf Hf Hf Hf O O O O O O Hf O O O O Hf Hf O O Hf Ti O O O Ti O O O Ti Ti O Ti Ti Tb O Tb O O O O O O O", "tags": "01000011111001110101001001000010001001101101101111101111101100010011000011211122222122212221112211222121211111121222211212121221121122211211212111111111111111111111111", "positions_angstrom": [[1.488, 1.186, 6.897], [3.763, 1.426, 9.994], [5.208, 3.607, 6.242], [2.001, 6.512, 8.462], [0.108, 1.765, 7.592], [2.524, 10.424, 6.671], [8.666, 2.544, 10.78], [6.972, 10.326, 15.259], [0.512, 10.141, 13.336], [2.438, 9.891, 15.216], [5.25, 0.566, 12.012], [10.142, 4.735, 7.892], [2.964, 9.984, 8.19], [8.953, 7.741, 10.016], [4.625, 9.466, 10.086], [5.698, 3.202, 16.928], [0.076, 7.246, 5.098], [8.296, 5.305, 11.291], [6.92, 10.474, 6.11], [4.287, 3.096, 12.011], [5.449, 0.636, 6.444], [6.545, 5.991, 6.383], [1.181, 1.059, 12.99], [3.738, 6.014, 6.106], [5.057, 3.62, 7.858], [6.71, 3.833, 9.808], [7.717, 6.801, 5.627], [5.443, 2.107, 5.765], [2.614, 6.814, 5.274], [1.752, 9.341, 5.74], [2.246, 7.091, 9.926], [5.653, 4.68, 8.921], [9.348, 0.839, 7.083], [1.266, 7.563, 7.466], [7.094, 9.484, 10.822], [9.539, 5.99, 7.071], [3.376, 6.123, 7.691], [2.065, 7.718, 12.473], [8.221, 4.016, 10.289], [9.103, 8.836, 6.213], [5.602, 9.584, 11.383], [0.21, 1.794, 9.198], [10.342, 3.314, 7.111], [9.399, 10.425, 10.363], [4.168, 4.714, 11.613], [9.23, 7.217, 6.027], [3.976, 1.511, 11.611], [6.949, 2.139, 16.81], [1.343, 2.026, 14.306], [0.12, 4.792, 14.794], [9.87, 1.467, 10.55], [4.172, 0.146, 9.069], [1.79, 6.58, 11.401], [7.043, 7.365, 14.684], [9.126, 4.457, 9.066], [0.209, 6.219, 11.35], [9.17, 6.69, 11.254], [7.96, 9.428, 8.307], [0.304, 1.74, 11.822], [7.452, 9.928, 13.744], [6.523, 4.466, 5.815], [3.907, 4.44, 5.678], [3.986, 0.092, 5.924], [8.362, 9.269, 9.87], [1.427, 7.761, 5.85], [8.323, 10.082, 6.881], [5.125, 5.36, 12.792], [2.638, 5.22, 11.757], [5.176, 6.732, 5.916], [1.083, 5.178, 8.502], [6.45, 5.825, 8.034], [5.37, 0.556, 8.063], [6.741, 1.462, 19.811], [3.853, 7.462, 17.642], [6.88, 4.09, 22.031], [1.665, 5.135, 16.724], [3.382, 6.196, 16.164], [8.311, 2.962, 16.92], [6.881, 7.871, 23.41], [-0.114, 6.624, 21.829], [3.381, 4.096, 22.041], [5.132, 5.206, 22.315], [3.379, 7.874, 23.416], [10.082, 7.871, 14.754], [5.131, -0.038, 22.323], [-0.119, 4.095, 22.041], [8.631, 1.325, 23.803], [5.172, 0.114, 20.119], [1.63, 1.33, 23.81], [3.381, 2.626, 23.434], [5.131, 1.327, 23.801], [8.565, 4.378, 18.298], [6.953, 6.98, 19.726], [-0.437, 3.129, 18.989], [1.631, 9.022, 23.847], [1.631, 3.774, 23.854], [-0.451, 0.069, 18.13], [1.894, 2.45, 19.514], [8.627, 3.77, 23.852], [-0.116, 9.349, 22.031], [3.373, 1.376, 21.848], [4.775, 2.593, 19.583], [1.629, 6.579, 23.794], [8.479, 5.741, 16.439], [6.879, 1.372, 21.845], [-0.353, 7.914, 17.561], [1.631, 2.683, 16.793], [7.024, 8.006, 17.727], [3.623, 4.916, 18.224], [0.029, 6.324, 16.158], [5.632, 9.686, 15.825], [3.369, 6.625, 21.83], [-0.057, 6.987, 19.672], [-0.117, 7.872, 23.415], [5.133, 9.018, 23.842], [1.631, -0.032, 22.328], [6.881, 9.345, 22.024], [1.745, 7.752, 19.583], [8.594, 5.58, 20.129], [3.379, 9.349, 22.031], [2.736, 1.081, 16.039], [-0.119, 2.625, 23.435], [3.306, 1.1, 19.729], [8.632, 6.575, 23.782], [-0.019, 1.251, 19.672], [8.631, 5.206, 22.314], [1.63, 5.212, 22.319], [3.456, 6.704, 19.586], [5.438, 5.682, 15.689], [5.134, 3.772, 23.853], [6.673, 5.552, 18.186], [3.486, 0.449, 17.834], [5.129, 6.578, 23.781], [-0.117, 1.377, 21.848], [6.881, 2.623, 23.431], [1.659, 5.298, 20.132], [8.563, 0.609, 20.206], [8.63, 9.015, 23.84], [1.75, 7.284, 15.704], [1.506, 8.575, 14.162], [8.632, -0.038, 22.324], [3.148, 4.494, 14.804], [6.879, 6.618, 21.827], [1.409, 4.08, 18.502], [5.27, 4.111, 18.75], [6.779, 0.871, 17.86], [5.164, 7.891, 19.792], [8.671, 7.571, 12.506], [6.896, 6.558, 16.504], [8.702, 8.195, 19.644], [2.692, 0.937, 12.376], [4.105, 1.829, 14.998], [8.955, 9.183, 17.816], [1.493, 3.743, 15.191], [6.917, 1.48, 15.312], [5.368, 7.066, 13.681], [8.46, 8.426, 14.053], [5.071, 9.334, 17.896], [1.599, 0.087, 20.241], [5.13, 3.573, 14.634], [-0.169, 5.524, 18.199], [7.134, 3.328, 19.327], [3.916, 7.421, 14.528], [8.294, 9.64, 16.042], [5.181, 5.345, 20.208], [4.605, 5.113, 10.094], [5.377, 8.335, 12.395]]}, "notes_on_the_results": {"known_limit": "Where our DFT code holds a lanthanide's 4f shell in the core, it uses pslibrary's PAW files with an added f projector. That projector was set by agreement with VASP, so a repeat in VASP isn't wholly independent. "}, "run_times": ["melt and quench of 2 cells with the learned potential PET-MAD, 64 runs (167 atoms): 2,082 to 5,155 s each on 4 vCPUs (AMD EPYC, Intel Xeon).", "r²SCAN relaxation in our DFT code, 128 runs (167 atoms): 120 to 1,335 s each on 16 vCPUs (AMD EPYC, Intel Xeon).", "HSE06 single point in our DFT code, 4 runs (167 atoms): 457 to 1,070 s each on 16 vCPUs (AMD EPYC, Intel Xeon)."]}